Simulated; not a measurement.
{"formula": "La2Se3", "space_group": "Pnma", "property": "lattice thermal conductivity", "of": {"temperature_K": 600}, "method": {"name": "the phonons' Boltzmann equation with three-phonon, four-phonon and isotope scattering, and wave-like tunnelling between branches, on forces from r²SCAN+rVV10", "program": "The DFT code, phono3py 4.13 and FourPhonon 1.3, with our own scripts for the force constants", "known_error": "In our test of r²SCAN near 300 K on 44 crystals that are bonded in three dimensions, it lay typically 13% above single crystals' measured values and 50% above polycrystals', and one in ten was off by a factor of 2."}, "notes": ["The conductivity is a mean over directions, for the perfect lattice as it is at 0 K, whether or not that survives to this temperature.", "The force constants were fitted to the forces in 70 randomly displaced supercells, with Born charges found by perturbation theory with r²SCAN.", "The strongest bonds set the cubic forces' share, which says little of a loosely held atom.", "The carriers' medians are weighted by the heat that each mode carries, and that of the free path needn't be the product of the other two. These medians follow whichever modes still carry the heat, so more scattering can raise them.", "Branches are counted from the lowest at each wavevector.", "The phonons' mesh has 325 wavevectors, and a listed mode's share of the heat is that of all its equivalent wavevectors together. The modes nearest Γ also stand for the longer waves that the mesh misses, so their shares, and those of the lowest frequencies, depend on the mesh.", "Tunnelling between branches is in the conductivity, and is left out of the shares of the heat and of the medians.", "An element's sites are numbered in the order in which the structure lists them.", "Wavevectors q are in the reciprocal axes of the conventional cell."], "caution": "The crystal's structure or ground state is in some doubt; see the notes after the results.", "values": {"conductivity_W_per_m_K": 1.3, "conductivity_by_axis_W_per_m_K": {"a": 1.2, "b": 1.6, "c": 1.1}, "isotopically_pure_conductivity_W_per_m_K": 1.3, "conductivity_in_100_nm_grains_W_per_m_K": 1.1, "conductivity_by_axis_within_one_100_nm_grain_W_per_m_K": {"a": 1.0, "b": 1.4, "c": 0.98}, "frequency_below_which_heat_is_carried_in_100_nm_grains_cm-1": {"50%": 56, "90%": 124}, "percent_of_heat_by_the_lowest_three_branches_in_100_nm_grains": 43, "lattice_thermal_diffusivity_mm2_per_s": 0.88, "isochoric_heat_capacity_MJ_per_m3_K": 1.47, "heat_carriers": {"median_free_path_nm": 7.5, "median_speed_km_per_s": 1.9, "median_lifetime_ps": 3.8, "percent_of_heat_capacity_that_carries_half_the_heat": 2.0}, "frequency_below_which_heat_is_carried_cm-1": {"50%": 51, "90%": 118}, "percent_of_heat_by_frequency_cm-1": {"0 to 20": 10, "20 to 40": 29, "40 to 60": 21, "60 to 80": 16, "80 to 100": 10, "100 to 120": 5, "120 to 140": 4, "140 to 160": 3, "over 160": 3}, "percent_of_heat_by_branch": {"1": 17, "2": 14, "3": 18, "4": 4, "5": 5, "6": 4, "7 to 60": 38}, "modes_that_carry_the_most_heat": [{"branch": 3, "at": "q = (0, 1/13, 0)", "equivalent_wavevectors": 2, "frequency_cm-1": 26, "speed_km_per_s": 4.3, "lifetime_ps": 21, "percent_of_heat": 3.2}, {"branch": 3, "at": "q = (0, 0, 1/5)", "equivalent_wavevectors": 2, "frequency_cm-1": 22, "speed_km_per_s": 3.7, "lifetime_ps": 21, "percent_of_heat": 2.3}, {"branch": 3, "at": "q = (1/5, 1/13, 0)", "equivalent_wavevectors": 4, "frequency_cm-1": 35, "speed_km_per_s": 4.1, "lifetime_ps": 9.0, "percent_of_heat": 2.1}, {"branch": 3, "at": "q = (1/5, 0, 0)", "equivalent_wavevectors": 2, "frequency_cm-1": 25, "speed_km_per_s": 4.3, "lifetime_ps": 13, "percent_of_heat": 2.0}, {"branch": 1, "at": "q = (0, 1/13, 1/5)", "equivalent_wavevectors": 4, "frequency_cm-1": 18, "speed_km_per_s": 2.0, "lifetime_ps": 29, "percent_of_heat": 1.7}, {"branch": 3, "at": "q = (0, 1/13, 1/5)", "equivalent_wavevectors": 4, "frequency_cm-1": 36, "speed_km_per_s": 4.1, "lifetime_ps": 6.5, "percent_of_heat": 1.6}, {"branch": 3, "at": "q = (1/5, 0, 1/5)", "equivalent_wavevectors": 4, "frequency_cm-1": 35, "speed_km_per_s": 3.9, "lifetime_ps": 7.2, "percent_of_heat": 1.5}, {"branch": 1, "at": "q = (1/5, 1/13, 1/5)", "equivalent_wavevectors": 8, "frequency_cm-1": 21, "speed_km_per_s": 2.1, "lifetime_ps": 13, "percent_of_heat": 1.4}], "heat_capacity_weighted_anharmonic_linewidth_percent_of_frequency": 2.6, "cubic_forces_at_classical_thermal_displacements_percent_of_harmonic": 23, "four_phonon_percent_of_heat_carrying_phonons_scattering": 12, "tunnelling_percent_of_conductivity": 20}, "structure": {"cell": {"a": 11.632, "b": 4.265, "c": 11.305}, "sites": [["La", "4c", 0.0091, 0.25, 0.1862], ["La", "4c", 0.1917, 0.25, 0.5059], ["Se", "4c", 0.1213, 0.25, 0.9439], ["Se", "4c", 0.2709, 0.25, 0.2016], ["Se", "4c", 0.4526, 0.25, 0.8738]], "relaxed_in": "r²SCAN+rVV10", "starting_structure": "a calculated one from the Alexandria database"}, "ground_state": {"method": "r²SCAN+rVV10", "program": "dft", "energy_above_hull_meV_per_atom": 0, "magnetic_order": "none"}, "notes_on_the_results": {"notes": ["The conductivity would be 13% higher without four-phonon scattering, and unchanged in the relaxation-time approximation.", "Our own correction for the longest sound waves, which phono3py's mesh samples poorly, gives 9% of the conductivity.", "The grains' walls are taken to scatter every phonon. The conductivity in grains includes 0.26 W/(m K) of tunnelling, which was calculated again with the walls' scattering added to the modes' widths. The values by axis within one grain include tunnelling.", "Tunnelling isn't calculated again for the mean values without four-phonon scattering and with one isotope of each element, but is held at 0.26 W/(m K).", "By the fitted force constants, the lowest optical mode at Γ is 48 cm⁻¹, with 68% of its kinetic energy on La (52% on La2 and 15% on La1) and 32% on Se (19% on Se2); and the lowest mode of the waves that double the cell, at q = (1/2, 0, 0), is 32 cm⁻¹, moving the atoms mostly along b, with 55% of its kinetic energy on La (31% on La1 and 25% on La2) and 45% on Se (16% on Se1 and 15% on Se2). Under 40 cm⁻¹ the fit can be off by tens of cm⁻¹, and can hide a weak instability. A mode can be low because its atoms are heavy, so these shares needn't show which atom is held most loosely.", "A separate calculation of its harmonic spectrum, by frozen waves, found no imaginary mode at its own wavevectors.", "The remaining notes are on the crystal's structure and ground state.", "Learned potentials relaxed some other structures of this formula and put them higher, and DFT didn't calculate them, so one may still be lower.", "At its size, the gap in r²SCAN+rVV10 is typically 20 to 40% too narrow, by our tests, and can be under half the real one."]}, "run_times": {"this_property": ["Drawing of randomly displaced supercells: 2 s on 4 vCPUs (AMD EPYC).", "r²SCAN+rVV10 single point, 74 runs: from 12 s (60 atoms, 4 k-points) to 1.8 min (100 atoms, 4 k-points) on 16 vCPUs, summing to 53 min.", "r²SCAN DFPT permittivity and Born charges with their ground state (20 atoms, 40 k-points, further k-points of its own for the field's response): 66 s on 16 vCPUs (AMD EPYC).", "phono3py and FourPhonon, phonon Boltzmann transport with three-phonon scattering and randomly sampled four-phonon processes, after a fit of force constants to given forces (20 atoms, 325 three-phonon q-points): 6.3 min on 16 vCPUs (AMD EPYC).", "Together these used 16 vCPU-hours."]}}